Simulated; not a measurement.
{"formula": "ZrSe2", "space_group": "P-3m1", "property": "point defect", "of": {"defect": "F on Se's site"}, "method": {"name": "r²SCAN+rVV10 supercell at one k-point, searched from several starting structures in PBEsol, corrected for its size, and set against HSE06's band edges", "program": "VASP 6.6.1, with our DFT code for the band edges and the permittivity, and pydefect 0.10.1 for the correction", "known_error": "Twenty donors' levels were 0.15 eV from measured ones on average, but the seven deeper than 0.1 eV were 0.4 off and the worst 1.4; formation energies were 0.5 eV off for Schottky and Frenkel pairs, nearly all in halides, and a like calculation of neutral oxygen vacancies was 0.8 eV off."}, "notes": ["Charges from +1 to −1 were calculated, in a supercell of 54 atoms whose images lie 11.4 Å apart. There, at one mean-value k-point, away from Γ, VASP relaxed seven defect structures with PBEsol, and then, with r²SCAN+rVV10, the best at each charge that the defect held. A relaxation stops, often at its first step in the second functional, once it is predicted to gain under 4 meV more in the first or 8 meV in the second, and that gain is counted. One that runs out of steps may have up to 50 meV left. The size correction (after Kumagai and Oba) uses a static permittivity of 7 to 58 by axis.", "F₂ is taken as no richer than at 1000 K and 1 bar, and all else is at 0 K.", "A DX centre isn't ruled out, since the search has missed that deep state of charge −1 in other such donors. Only the nearest neighbours are listed, so longer bonds may be left out."], "caution": "The crystal's structure or ground state is in some doubt; see the notes after the results.", "values": {"host_band_gap_eV": 0.96, "stable_charges": [1, 0], "further_charges_may_be_stable": true, "transition_levels": [{"charges": "+1/0", "above_valence_band_eV": 0.96, "below_conduction_band_eV": 0.01, "kind": "shallow donor"}], "formation_energy_with_fermi_level_at_valence_band_top_eV": {"+1": 0.1, "0": 1.05}, "formation_energy_with_fermi_level_in_mid_gap_eV": 0.58, "growth_for_these_energies": {"favours_the_defect": "most", "chemical_potentials_from_elements_at_0_K_eV": {"F": -4.64, "Se": -1.41}, "in_equilibrium_with": ["solid Zr₂Se₃ (structure by analogy)", "solid ZrF₄ from the Materials Project"]}}, "structure": {"cell": {"a": 3.788, "c": 6.183}, "sites": [["Zr", "1a", 0, 0, 0], ["Se", "2d", "1/3", "2/3", 0.2537]], "relaxed_in": "r²SCAN+rVV10", "starting_structure": "a calculated one from the Materials Project"}, "ground_state": {"method": "r²SCAN+rVV10", "program": "our DFT code", "energy_above_hull_meV_per_atom": 0, "magnetic_order": "none"}, "notes_on_the_results": {"notes": ["Aligned by the mean electrostatic potential, HSE06's valence-band top lies 0.19 eV below r²SCAN+rVV10's, and its conduction-band bottom 0.18 eV above r²SCAN+rVV10's, whose gap is 0.60 eV with the supercell's settings. Unless it is said below, a deep level stays put while those edges move, so its depth changes by that edge's shift.", "The level (+1/0) is shallow: no deeper state of its electron was found by a search that began in PBEsol, and a hydrogen-like model with a calculated band mass of 0.53 free-electron masses binds it by under 0.01 eV.", "At a charge of +1, it has 3 Zr at 2.33 to 2.39 Å, where Se had 3 Zr at 2.69 Å, and lies 0.8 Å off the site.", "The remaining notes are on the crystal's structure and ground state.", "At its size, the gap in r²SCAN+rVV10 is typically 20 to 40% too narrow, by our tests, and can be under half the real one."]}, "run_times": {"this_property": ["Our DFT code, r²SCAN single point, 2 runs (3 atoms): 5 s (144 k-points) and 7 s (576 k-points) on 4 vCPUs (Intel Xeon).", "Our DFT code, r²SCAN single point with band energies, 4 runs (3 atoms): from 4 s (320 k-points, bands at 12 k-points) to 9 s (320 k-points, bands at 33 k-points) on 4 vCPUs, summing to 25 s.", "Our DFT code, HSE06 single point with band energies (3 atoms, 240 k-points, bands at 3 k-points): 26 s on 16 vCPUs (AMD EPYC).", "Our DFT code, r²SCAN DFPT Γ-point phonons, permittivity and Born charges with their ground state (3 atoms, 320 k-points, 1,352-point k-mesh for the density and further k-points of its own for the field's response): 45 s on 4 vCPUs (AMD EPYC).", "pydefect, finite-size charge corrections, 8 runs: 2 to 3 s each on 4 vCPUs, summing to 20 s.", "Its runs, timed or not, include those on the perfect crystal, and any on an element, but not those behind its hull of competing phases."]}}